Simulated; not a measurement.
{"title": "Al in place of Ga, by its depth in H-covered GaN(0001)-2×2 with N adatoms", "sort": "surface segregation", "process": "epitaxy on GaN from the vapour, or its doping, pretreatment or contamination", "equation": "Al (deep) + Ga (shallow) → Al (shallow) + Ga (deep)", "surface": "H-covered GaN(0001)-2×2 with N adatoms: the face that ends in Ga, with one adatom over a hollow and one rest atom in each 2×2 unit. Each dangling bond bears H.", "series": [{"series": "surface segregation, as the dopant changes (its sublattice: cation sites; crystal: GaN; face: (0001)-2×2 with N adatoms; cover: H)", "what_changes": "the dopant", "here": "Al"}, {"series": "surface segregation, as the face changes (dopant: Al; its sublattice: cation sites; crystal: GaN; cover: H)", "what_changes": "the face", "here": "(0001)-2×2 with N adatoms"}], "method": {"slab": "The slab has 10 atomic layers, and was built at the bulk's r²SCAN+rVV10 lattice constants. Its lowest two layers are held, as is the underside's ending of H on three dangling bonds in four and BF₃ on the fourth. The top's reconstruction and cover were chosen, and weren't tested against others. The dopant was relaxed from the lattice's sites. No other form, such as an interstitial, was searched for. For this record DFT relaxed all but the 45 held atoms of the slab's 150 (AlGa₅₉B₃N₆₃H₁₅F₉), in a periodic cell of 11.01 by 11.01 Å at 120° (1.05 nm²) that is 27.5 Å high.", "dft": "Plane-wave PAW DFT in our DFT code, with a cutoff of 570 eV (around which the plane waves fade out), a 2×2 mesh of k-points shifted from Γ by 0.5 and 0.5 of a step, Gaussian smearing of 0.02 eV and a dipole correction. Structures were converged on r²SCAN+rVV10's own forces, to 0.03 eV/Å unless a doubt says otherwise, by our optimiser, in which a learned potential only chooses the next point. Each energy is then a single point with a search for lower electronic states, magnetic ones included. The values in HSE06-D3(BJ), rev-vdW-DF2, RPBE and ωB97M-V are such single points on r²SCAN+rVV10's structures, and not those methods' own minima or saddles. RPBE has no dispersion term, so can put a state that dispersion binds, as it does a large adsorbed molecule, far too high.", "search": "Each slab was relaxed by DFT from the built lattice, with no search for rebuilt forms, so a lower form may exist."}, "known_errors": ["This sort of step missed our check against measurements. Against 6 measured segregation enthalpies on Si(001) and Ge(001), r²SCAN+rVV10 was off by 0.29 eV on average (53% of their mean size), and too low in 4. On the same structures the error was 0.30 eV (53%) in HSE06-D3(BJ), 0.26 eV (47%) in rev-vdW-DF2, 0.28 eV (51%) in RPBE. Of 9 differences over 0.3 eV between those cases, r²SCAN+rVV10 had the right sign in 8, and was off by 0.39 eV (72%) on average. The references are all one laboratory's, from growth that may not have reached equilibrium, and no compound was checked.", "On our structures, mostly of non-metals, VASP's single points repeated 133 of r²SCAN+rVV10's barriers to 0.008 eV on average (1% of their mean size), and 159 reaction energies to 0.012 eV (1%). A finer k-mesh moved such values by under 0.01 eV on average (under 1%), and by 0.17 eV at most.", "Segregation energies can depend more on the k-mesh than that average, where the dopant gives a carrier. A dopant can also give its carrier to the surface's own states, and its energy then needn't have levelled off by the deep reference's layer.", "Energies are electronic ones, extrapolated to no smearing, with no zero-point, thermal or entropy terms and no spin–orbit coupling. They hold for this slab and coverage, and the slab's size wasn't varied for this case."], "values": [{"quantity": "segregation energy to the top atomic layer (a covered site)", "definition": "The neutral slab's energy with the Al atom there, less that with it in the fifth atomic layer, so it's negative where the shallower site is favoured. There is one Al atom to 105 Å² of the face, so neither state is the dilute bulk's. Where a layer has several such sites, the lowest counts. In a covered site the Al atom starts bonded to that site's H.", "eV": {"r²SCAN+rVV10": 0.42, "HSE06-D3(BJ)": 0.42, "rev-vdW-DF2": 0.41, "RPBE": 0.42, "ωB97M-V": 0.42}, "agreement": "The slab's 4 methods with dispersion agree on the sign, and span 0.01 eV, or 2% of r²SCAN+rVV10's value. RPBE, without dispersion, has the same sign as r²SCAN+rVV10."}, {"quantity": "segregation energy to the top atomic layer (a site that bears an adatom)", "definition": "As for the value before, at this site.", "eV": {"r²SCAN+rVV10": 0.2, "HSE06-D3(BJ)": 0.22, "rev-vdW-DF2": 0.22, "RPBE": 0.24, "ωB97M-V": 0.2}, "agreement": "The slab's 4 methods with dispersion agree on the sign, and span 0.02 eV, or 10% of r²SCAN+rVV10's value. RPBE, without dispersion, has the same sign as r²SCAN+rVV10."}, {"quantity": "segregation energy to the third atomic layer", "definition": "As for the value before, at this site.", "eV": {"r²SCAN+rVV10": -0.02, "HSE06-D3(BJ)": -0.02, "rev-vdW-DF2": -0.02, "RPBE": -0.02, "ωB97M-V": -0.02}, "agreement": "The slab's 4 methods with dispersion agree on the sign, and span 0.00 eV."}], "states": {"about": "All of these are r²SCAN+rVV10's, unless a key names another method. An atom's number is its place in the cell, and a bonded neighbour is any atom within about 1.3 times the sum of the covalent radii, which at a saddle can be a mere contact. A slab's gap and edges are those of the whole thin slab at its k-points, surface states and underside included, so they aren't the material's own. Those points omit Γ, so they can overstate even the slab's gap, and serve only to compare states. The dipole is the whole cell's, and is positive where its positive end is on top.", "each": [{"state": "Al in the top atomic layer (a covered site)", "formula": "AlGa₅₉B₃N₆₃H₁₅F₉", "forms_relaxed_by_dft": 1, "bonded_neighbours_Å": {"Al3": "H150 1.62, N17 1.87, N13 1.87, N15 1.87"}, "bader_charges_e": {"Al3": 2.46}, "gap_eV": {"r²SCAN+rVV10": 2.77, "HSE06-D3(BJ)": 3.61}, "band_edges_from_the_vacuum_eV": {"r²SCAN+rVV10": {"highest_filled": -5.66, "lowest_empty": -2.89}, "HSE06-D3(BJ)": {"highest_filled": -6.13, "lowest_empty": -2.52}}, "dipole_e_Å": 1.47, "positions_Å": "Al3 0.92 1.59 18.92; N13 1.80 0.06 18.27; N15 -0.84 1.59 18.27; N17 1.80 3.11 18.27; H150 0.92 1.59 20.54"}, {"state": "Al in the top atomic layer (a site that bears an adatom)", "formula": "AlGa₅₉B₃N₆₃H₁₅F₉", "forms_relaxed_by_dft": 1, "bonded_neighbours_Å": {"Al6": "N20 1.88, N17 1.88, N16 1.99, N143 2.00"}, "bader_charges_e": {"Al6": 2.47}, "gap_eV": {"r²SCAN+rVV10": 2.77, "HSE06-D3(BJ)": 3.61}, "band_edges_from_the_vacuum_eV": {"r²SCAN+rVV10": {"highest_filled": -5.57, "lowest_empty": -2.8}, "HSE06-D3(BJ)": {"highest_filled": -6.04, "lowest_empty": -2.44}}, "dipole_e_Å": 1.52, "positions_Å": "Al6 3.57 3.35 19.01; N16 4.56 1.64 18.72; N17 1.86 3.13 18.26; N20 4.61 4.72 18.26; N143 2.78 4.71 20.23"}, {"state": "Al in the third atomic layer", "formula": "AlGa₅₉B₃N₆₃H₁₅F₉", "forms_relaxed_by_dft": 2, "bonded_neighbours_Å": {"Al29": "N17 1.85, N39 1.89, N42 1.90, N43 1.90"}, "bader_charges_e": {"Al29": 2.5}, "gap_eV": {"r²SCAN+rVV10": 2.77, "HSE06-D3(BJ)": 3.61}, "band_edges_from_the_vacuum_eV": {"r²SCAN+rVV10": {"highest_filled": -5.59, "lowest_empty": -2.82}, "HSE06-D3(BJ)": {"highest_filled": -6.06, "lowest_empty": -2.45}}, "dipole_e_Å": 1.52, "positions_Å": "N17 1.81 3.14 18.20; Al29 1.83 3.16 16.35; N39 0.94 1.63 15.71; N42 3.64 3.16 15.79; N43 0.92 4.73 15.79"}, {"state": "Al in the fifth atomic layer", "formula": "AlGa₅₉B₃N₆₃H₁₅F₉", "forms_relaxed_by_dft": 2, "bonded_neighbours_Å": {"Al51": "N39 1.87, N61 1.89, N65 1.89, N63 1.89"}, "bader_charges_e": {"Al51": 2.5}, "gap_eV": {"r²SCAN+rVV10": 2.75, "HSE06-D3(BJ)": 3.59}, "band_edges_from_the_vacuum_eV": {"r²SCAN+rVV10": {"highest_filled": -5.57, "lowest_empty": -2.82}, "HSE06-D3(BJ)": {"highest_filled": -6.04, "lowest_empty": -2.45}}, "dipole_e_Å": 1.52, "positions_Å": "N39 0.92 1.59 15.64; Al51 0.92 1.59 13.77; N61 1.82 0.03 13.18; N63 -0.88 1.59 13.18; N65 1.82 3.15 13.18"}]}, "run_times": ["r²SCAN+rVV10 relaxation in our DFT code, with the learned potential PET-MAD choosing the steps, 6 runs (150 atoms): 122 to 184 s each on 16 vCPUs (AMD EPYC).", "r²SCAN+rVV10 single point in our DFT code, with a search for lower electronic states, 6 runs (150 atoms): 208 to 255 s each on 16 vCPUs (AMD EPYC).", "rev-vdW-DF2 single point in our DFT code, with a search for lower electronic states, 4 runs (150 atoms): 122 to 175 s each on 16 vCPUs (AMD EPYC).", "RPBE single point in our DFT code, with a search for lower electronic states, 4 runs (150 atoms): 110 to 152 s each on 16 vCPUs (AMD EPYC).", "HSE06-D3(BJ) single point in our DFT code, with a search for lower electronic states, 4 runs (150 atoms): 27 to 31 s each on one H200.", "ωB97M-V single point in our DFT code, with a search for lower electronic states, 4 runs (150 atoms): 68 to 71 s each on one H200."]}